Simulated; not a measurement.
{"material": "A free film of polar orthorhombic (Pca2₁) ZrO2 with (001) faces, 4 layers of cations thick, at its crystal's own lattice, with 1 × (OH⁻ added on the polarisation's positive face and H⁺ added on its negative one) in the cell", "series": ["A free film of polar orthorhombic (Pca2₁) ZrO2 with (001) faces, at its crystal's own lattice, with 1 × (OH⁻ added on the polarisation's positive face and H⁺ added on its negative one) in the cell. What changes is the thickness.", "A free film of polar orthorhombic (Pca2₁) ZrO2 with (001) faces, 4 layers of cations thick, at its crystal's own lattice. What changes is what cancels the polarisation's bound charge.", "A free film of a compound in the phase polar orthorhombic (Pca2₁) with (001) faces, 4 layers of cations thick, at its crystal's own lattice, with 1 × (OH⁻ added on the polarisation's positive face and H⁺ added on its negative one) in the cell. What changes is the compound."], "method": "Plane-wave PAW DFT in VASP 6.6.1, with static nuclei and a 600 eV cutoff, on a neutral periodic film of Zr8O17H2 with 14 Å of vacuum and a dipole correction. It was cut from the crystal's r²SCAN+rVV10 structure (indexed on a cell of 5.273, 5.062 and 5.085 Å at 90.0°, 90.0° and 90.0°), with a face of 5.062 × 5.273 Å at 90.0°. Energies are on a 2×2 k-mesh that is shifted off Γ. Levels are on a 2×2 one with Γ, which can miss a band's edge, and so are HSE06's energies, as differences from r²SCAN+rVV10's. One-shot HSE06 is HSE06's energy and levels on r²SCAN+rVV10's orbitals, without self-consistency. There is no vibrational energy, substrate or electrode. The learned potential PET-MAD, with an electrostatic term of ours, relaxed 792 arrangements of a face on 1 cut of the crystal, with the inside held, and then 43 whole films. It also relaxed 1 start made from the forms that like films take at another thickness or strain, in a smaller cell or in a like compound. With steps from PET-MAD, r²SCAN+rVV10 relaxed 3 structures, and this is the lowest that keeps the phase. The others ended +0.03 and +0.13 eV from it. No larger cell was searched, and no other phase unless this film or a like one fell into it. Every atom was free, with no symmetry. The other functionals' values are single points on that structure and on its crystal's. By our own marks, a film keeps its phase if at most a twentieth of its middle layers' bonds break, as few are new, and as vectors they lie within 0.35 Å of the crystal's on average. A bond that moves by over 1.2 Å counts as broken.", "known_errors": ["We have no measured energy for this sort of ending.", "The crystals' ionisation energies in HSE06, one-shot or self-consistent, against 9 from photoemission on oxides and GaN: 7% off on average (our mark is 10%), and 3 are too large in size; the changes between them are 71% off (mark 50%), and 24 of 27 go the right way. This missed our marks.", "A search with twice the effort, from another seed, found a lower form, by over 0.02 J/m², in 3 of 34 films with an ending or moved ions that keep their phase. The largest gain was 0.09 J/m², or 8% of their mean surface energy.", "The records give the forms so found, but a film with no such start may have missed as much.", "With hydrogen on the faces, the levels depend on which of several nearly tied arrangements is lowest. In 33 of our first 94 watered films with several forms, those within 0.1 eV of each other differed by over 0.5 eV in the vacuum's step, and by up to 1.9 eV, or 30% of an ionisation energy.", "In PBEsol, Quantum ESPRESSO's energies for each area differ from VASP's by 1.1% on average, in 82 of our bare films.", "On average over the 319 of our bare ZrO2 films that had both, one-shot HSE06 differs from self-consistent HSE06 by 0.2% in the energy for each area, +0.05 eV (+0.6%) in the ionisation energy and +0.12 eV (+2.4%) in the gap."], "doubts": ["Some of these results are doubtful; see the notes after them."], "thickness_at_the_crystal's_density_nm": 1.02, "r²SCAN+rVV10_phase": "Of the 42 bonds that its middle has as cut, it has broken 0, and it has made 0 new. As vectors they lie 0.17 Å from the crystal's. The coordination there is 6.7. So it keeps its phase.", "energies": {"about": "The film's energy over that of its crystal and the gases, for the area of its two faces, so it's their mean. The cell takes up 1 H2O, as free molecules at 0 K.", "surface_energy_J_per_m2": {"r²SCAN+rVV10": 1.4, "r²SCAN": 1.217, "PBEsol": 1.137, "LDA": 1.243, "one-shot HSE06": 1.159, "HSE06": 1.156, "spread_as_percent_of_the_main_value": 19}, "the_compound's_usual_phase": "monoclinic (P2₁/c)", "the_film's_energy_over_that_phase's_crystal_and_the_gases_meV_per_cation": {"r²SCAN+rVV10": 617.7, "r²SCAN": 557.0, "PBEsol": 526.1, "LDA": 557.7, "one-shot HSE06": 545.0, "HSE06": 544.3}, "its_own_crystal's_part_of_that_meV_per_cation": {"r²SCAN+rVV10": 34.8, "r²SCAN": 50.0, "PBEsol": 52.3, "LDA": 40.1, "one-shot HSE06": 62.4, "HSE06": 62.7}, "energy_of_the_change_from_the_bare_film_eV": {"for": "each pair of charges", "r²SCAN+rVV10": -1.079, "r²SCAN": -0.774, "PBEsol": -0.892, "LDA": -1.587, "one-shot HSE06": -0.517, "HSE06": -0.525, "methods_agree_on_the_sign": "yes"}}, "r²SCAN+rVV10_stress": {"about": "The film's stress beyond its crystal's, as the mean of its two faces. It's positive where a face would shrink, and x is along the cell's first axis.", "surface_stress_N_per_m": {"xx": 1.79, "yy": -0.48, "xy": 2.37}}, "r²SCAN+rVV10_polarisation": {"the_crystal's_bound_charge_by_formal_charges": "0.91 e on each face of the cell (55 μC/cm²), positive on the bottom", "opposite_charge_of_the_moved_ions_e": 1, "cations'_mean_shift_against_the_anions_along_x_y_and_the_normal_A": {"in_the_crystal": [0.0, 0.0, -0.289], "in_the_film's_middle": [0.024, -0.005, -0.328]}, "about_that_shift": "The film's is the crystal's, plus the mean change in each middle cation's offset from the centre of the 8 anions that are its nearest in the unstrained crystal.", "that_shift_in_the_middle_along_the_crystal's_as_percent_of_it": 114}, "levels_eV": {"the_top's_vacuum_over_the_bottom's": {"r²SCAN+rVV10": 0.07, "r²SCAN": 0.07, "PBEsol": 0.03, "LDA": 0.02, "HSE06": 0.06}, "about_the_edges": "Against the vacuum beside each face. The film's own edges are its last filled and first empty levels, wherever in the film they lie. The crystal's edges are those of the bulk, placed by the mean potential at the middle layers' cations, so they leave out surface states and confinement.", "the_film's_own_edges": {"r²SCAN+rVV10": {"top": {"ionisation_energy": 6.42, "electron_affinity": 2.83}, "bottom": {"ionisation_energy": 6.36, "electron_affinity": 2.77}, "gap": 3.59}, "one-shot HSE06": {"top": {"ionisation_energy": 7.21, "electron_affinity": 2.36}, "bottom": {"ionisation_energy": 7.15, "electron_affinity": 2.3}, "gap": 4.85}, "HSE06": {"top": {"ionisation_energy": 7.17, "electron_affinity": 2.41}, "bottom": {"ionisation_energy": 7.11, "electron_affinity": 2.35}, "gap": 4.76}}, "the_crystal's_edges": {"r²SCAN+rVV10": {"top": {"ionisation_energy": 6.95, "electron_affinity": 2.56}, "bottom": {"ionisation_energy": 6.89, "electron_affinity": 2.5}, "gap": 4.38}, "one-shot HSE06": {"top": {"ionisation_energy": 7.69, "electron_affinity": 2.08}, "bottom": {"ionisation_energy": 7.63, "electron_affinity": 2.03}, "gap": 5.61}, "HSE06": {"top": {"ionisation_energy": 7.67, "electron_affinity": 2.16}, "bottom": {"ionisation_energy": 7.61, "electron_affinity": 2.1}, "gap": 5.51}}}, "r²SCAN+rVV10_structure": {"about": "Coordinations are Hoppe's effective ones, with their weighted bond lengths. An anion's charge is Bader's, with its hydrogens'. A face's anions are those down to 1.2 Å under its outer layer of cations.", "space_group_within_0.05_A": "P1", "its_cut_leaves_two_like_faces": false, "the_crystal": {"coordination": 6.8, "bond_A": 2.148, "bader_charge_e": 2.68, "anions": ["4 O on 3 cations at 2.12 Å, -1.33 e", "4 O on 4 cations at 2.19 Å, -1.35 e"]}, "layers_of_cations_from_the_top": {"coordination": [5.7, 6.6, 6.8, 5.5], "bond_A": [2.11, 2.146, 2.151, 2.093], "bader_charge_e": [2.63, 2.68, 2.68, 2.64]}, "spacings_between_them_A": [2.497, 2.546, 2.439], "their_changes_from_the_crystal's_percent": [-1.8, 0.1, -4.1], "each_face's_anions_and_any_foreign_ones_inside": {"top": ["1 O on 2 cations at 2.01 Å, -1.24 e", "2 O on 3 cations at 2.17 Å, -1.35 e", "1 OH on 2 cations at 2.19 Å, -0.68 e"], "bottom": ["2 O on 2 cations at 2.00 Å, -1.29 e", "1 O on 4 cations at 2.22 Å, -1.37 e", "1 OH on 2 cations at 2.25 Å, -0.71 e"]}, "cell_A": [[5.062, 0.0, 0.0], [0.0, 5.273, 0.0], [0.0, 0.0, 24.8]], "fractional_positions": {"H": "0.5612 0.3894 0.7182; 0.2871 0.3922 0.2818", "O": "0.4789 0.2751 0.6930; 0.5176 0.7644 0.6863; 0.9294 0.3620 0.6169; 0.0626 0.8597 0.6163; 0.4557 0.2269 0.5898; 0.5380 0.7327 0.5848; 0.0860 0.6166 0.5145; 0.9206 0.1160 0.5121; 0.4608 0.2572 0.4887; 0.5441 0.7580 0.4835; 0.0853 0.8737 0.4160; 0.9059 0.3873 0.4160; 0.4394 0.2351 0.3880; 0.5301 0.7332 0.3765; 0.8778 0.0965 0.3293; 0.0683 0.6276 0.3107; 0.4275 0.2645 0.2858", "Zr": "0.7045 0.0079 0.6402; 0.2928 0.5335 0.6377; 0.7484 0.4535 0.5396; 0.2640 0.9640 0.5368; 0.2723 0.5262 0.4370; 0.7265 0.0288 0.4341; 0.2352 0.9671 0.3375; 0.7440 0.4445 0.3370"}}, "notes_on_the_results": {"doubts": ["The bare film leaves this phase, so the energy of the change from it includes that, and is only rough. "]}, "run_times": ["a crystal's r²SCAN+rVV10 relaxation in VASP, with steps from PET-MAD, 10 runs (12 to 24 atoms): 274 to 1,537 s each on 16 vCPUs (AMD EPYC, Intel Xeon).", "a search of the faces with the learned potential PET-MAD, 5 runs (24 to 27 atoms): 185 to 666 s each on 16 vCPUs (AMD EPYC, Intel Xeon).", "a film's r²SCAN+rVV10 relaxation in VASP, with steps from PET-MAD, 10 runs (24 to 27 atoms): 262 to 2,157 s each on 16 vCPUs (AMD EPYC, Intel Xeon).", "relaxations with the learned potential PET-MAD, 3 runs (24 to 27 atoms): 22 to 35 s each on 8 vCPUs (AMD EPYC, Intel Xeon).", "a film's single points in VASP, in r²SCAN+rVV10, r²SCAN, PBEsol and the LDA, with Bader's charges by critic2, 2 runs (24 to 27 atoms): 267 to 291 s each on 16 vCPUs (AMD EPYC, Intel Xeon).", "a film's one-shot HSE06 single point in VASP, after one in r²SCAN+rVV10, 2 runs (24 to 27 atoms): 175 to 256 s each on 16 vCPUs (AMD EPYC, Intel Xeon).", "a film's HSE06 single point in VASP, after one in r²SCAN+rVV10, 2 runs (24 to 27 atoms): 1,262 to 1,350 s each on 16 vCPUs (AMD EPYC, Intel Xeon).", "a crystal's single points in VASP, in r²SCAN+rVV10, r²SCAN, PBEsol and the LDA, with Bader's charges by critic2 (12 atoms): 222 s on 8 vCPUs (AMD EPYC).", "a crystal's one-shot HSE06 single point in VASP, after one in r²SCAN+rVV10, 3 runs (12 atoms): 152 to 197 s each on 8 vCPUs (AMD EPYC).", "a crystal's HSE06 single point in VASP, after one in r²SCAN+rVV10 (12 atoms): 718 s on 16 vCPUs (AMD EPYC).", "a crystal's single points in VASP, in r²SCAN+rVV10, r²SCAN, PBEsol and the LDA, with Bader's charges by critic2, 2 runs (12 atoms): 179 to 240 s each on 16 vCPUs (AMD EPYC).", "a crystal's HSE06 single point in VASP, after one in r²SCAN+rVV10, 2 runs (12 atoms): 1,148 to 1,197 s each on 32 vCPUs (AMD EPYC).", "a crystal's r²SCAN+rVV10 relaxation in VASP, with steps from PET-MAD, 2 runs (12 atoms): 330 to 446 s each on 8 vCPUs (Intel Xeon).", "a molecule's r²SCAN+rVV10 relaxation in VASP, and its single points in the other functionals (3 atoms): 457 s on 16 vCPUs (AMD EPYC)."]}